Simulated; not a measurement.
{"formula": "Ba2TeF2", "space_group": "I4/mmm", "property": "effective masses", "method": {"name": "r²SCAN+rVV10 without spin–orbit coupling or phonons, as the bare bands' conductivity masses, averaged over each edge's carriers at 300 K", "program": "The DFT code and BoltzTraP2 26.3.1", "known_error": "In our tests against HSE06 with spin–orbit coupling, r²SCAN's mean masses were 8% off for the electrons of 12 semiconductors and 13% off for the holes of nine, which were mostly too light."}, "notes": ["A carrier's mass is the harmonic mean over directions.", "The distance to the next band is the least at one k-point, among the states within 0.1 eV of the edge.", "Spin–orbit coupling on its heavy atoms can change the masses markedly.", "Spin–orbit coupling splits a degenerate valence top, and can make the holes' density-of-states mass lighter.", "Values are capped at 50 mₑ. A heavier mass is only rough, and the interpolation's noise can make it far too light.", "Coordinates of k are in the reciprocal axes of the conventional cell.", "The remaining notes are on the crystal's structure and ground state.", "The gap in r²SCAN+rVV10 is typically 20 to 30% too narrow, by our tests.", "With spin–orbit coupling a gap in r²SCAN+rVV10 is usually too narrow, so it needn't be nearer the real one than the gap without."], "caution": "Some of these results are doubtful; see the notes after them.", "values": {"electron_mass_mₑ": 0.75, "electron_masses_by_direction_mₑ": {"in the ab plane": 0.84, "along c": 0.61}, "electron_density_of_states_mass_mₑ": 0.72, "effective_density_of_conduction_states_at_300_K_per_cm3": 1.5e+19, "conduction_bottom_at": "zone-boundary point k = (0, 0, 1)", "distance_to_the_next_conduction_band_eV": 0.32, "hole_mass_mₑ": 0.87, "hole_masses_by_direction_mₑ": {"in the ab plane": 0.58, "along c": "over 50"}, "hole_density_of_states_mass_mₑ": 11, "effective_density_of_valence_states_at_300_K_per_cm3": 8.6e+20, "valence_top_at": "Γ", "distance_to_the_next_valence_band_eV": 0.0}, "structure": {"cell": {"a": 4.364, "c": 13.847}, "sites": [["Ba", "4e", 0, 0, 0.3568], ["Te", "2a", 0, 0, 0], ["F", "4d", 0, 0.5, 0.25]], "relaxed_in": "r²SCAN+rVV10", "starting_structure": "a calculated one from the Alexandria database"}, "ground_state": {"method": "r²SCAN+rVV10", "program": "dft", "energy_above_hull_meV_per_atom": 0, "magnetic_order": "none"}, "notes_on_the_results": {"notes": ["Holes, whose edge lies at Γ: 0.58 mₑ in the ab plane and 56 along c, with a harmonic mean of 0.87. Their density-of-states mass, with all bands and valleys, is 10.6 mₑ. Two bands meet at the edge.", "HSE06 puts the valence top near k = (0.25, 0, 0), so the holes' masses may differ from these."]}, "run_times": {"this_property": ["r²SCAN+rVV10 single point with band energies, 3 runs (5 atoms, 64 k-points): from 5 s (bands at 1 k-point) to 13 s (bands at 183 k-points) on 4 vCPUs (AMD EPYC), summing to 25 s.", "r²SCAN+rVV10 single point with band energies, 4 runs (5 atoms, 64 k-points): from 8 s (bands at 245 k-points) to 8 s (bands at 320 k-points) on 16 vCPUs (AMD EPYC), summing to 32 s.", "BoltzTraP2, band interpolation and Boltzmann transport (5 atoms, 4 bands, 699 irreducible k-points): 22 s on 4 vCPUs (AMD EPYC).", "Together these used 12 vCPU-minutes."]}}